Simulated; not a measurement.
{"formula": "MnS2", "space_group": "Pa-3", "property": "a first look at the mean thermal expansion and, from orthorhombic up, each axis's", "method": {"name": "quasi-harmonic phonons in a learned potential, starting from the crystal as relaxed in r²SCAN", "program": "the learned potential PET-OMat", "settings": {"potential": "PET-OMat"}, "run_in": "PET-OMat", "by_quantity": ["Grüneisen parameter, linear thermal expansion: PET-OMat, quasi-harmonic to first order, on a structure that the potential relaxed and DFT didn't, at 300 K", "heat capacity: PET-OMat, quasi-harmonic to first order, at constant pressure, on a structure that the potential relaxed and DFT didn't, at 300 K", "mean linear thermal expansion: PET-OMat, quasi-harmonic to first order, on a structure that the potential relaxed and DFT didn't"], "in_general": "The potential, not DFT, relaxes the crystal, whose phonons are calculated with it pulled and pushed. Grüneisen's relation gives the expansion, at the volume of 0 K. A potential's phonons can change erratically with strain. Which axis expands most is often wrong. The potential gives the forces and stresses. Our own scripts relax the crystal and take its compliance and force constants by finite differences, phonopy interpolates those, and the scripts sum over the modes.", "caveats": ["This first-order formula was chosen here over the full quasi-harmonic one because it matched measured expansions better, and this crystal may have been among those compared."]}, "notes": ["Thermal expansion, quasi-harmonic to first order, in the learned potential PET-OMat, which learned PBE. The potential itself relaxed the crystal, to 18.93 Å³ per atom, and every value here is for that structure, which DFT didn't relax. The phonons are on a dense mesh, with the crystal pulled and pushed a little. It leaves out electrons, spins, defects, melting and other changes of phase, and any anharmonicity beyond the modes' shift with strain. PET-OMat takes no spins as input, and learned mostly from parallel ones."], "caution": "Some of these results are doubtful; see the notes after them.", "structure": {"cell": {"a": 6.057}, "sites": [["Mn", "4a", 0, 0, 0], ["S", "8c", 0.4004, 0.4004, 0.4004]], "relaxed_in": "r²SCAN", "starting_structure": "a measured one from the Crystallography Open Database"}, "values": {"mean_linear_thermal_expansion_at_300_K_by_a_learned_potential_in_10⁻⁶/K": 16.1, "mean_linear_thermal_expansion_from_300_to_1000_K_by_a_learned_potential_in_10⁻⁶/K": 16.5, "mean_Grüneisen_parameter_at_300_K_by_a_learned_potential": 1.23, "thermal_pressure_coefficient_at_300_K_by_a_learned_potential_in_MPa/K": 2.46, "Reuss_bulk_modulus_at_300_K_by_a_learned_potential_in_GPa": null, "heat_capacity_at_constant_pressure_at_300_K_by_a_learned_potential_in_J/(K·mol_of_atoms)": 23.3, "thermal_expansion_along_a_at_300_K_by_a_learned_potential_in_10⁻⁶/K": 16.1, "thermal_expansion_along_b_at_300_K_by_a_learned_potential_in_10⁻⁶/K": 16.1, "thermal_expansion_along_c_at_300_K_by_a_learned_potential_in_10⁻⁶/K": 16.1}, "notes_on_the_results": {"notes": ["At 300 K the mean linear coefficient is 16.1 × 10⁻⁶/K. The mean coefficient is 11.6 at 100 K, 15.3 at 200 K, 16.3 at 400 K, 16.4 at 500 K, 16.5 at 700 K and 16.6 at 1000 K, and averages 16.5 from 300 to 1000 K. The modes and the stiffness are kept as at 0 K, so a real crystal's coefficient usually rises further when hot.", "At 300 K the coefficient is the mean Grüneisen parameter, 1.23, times the heat capacity, 2.00 J/(K cm³), over three times the bulk modulus, 51.0 GPa by Reuss's bound, all at the volume that zero-point motion gives at 0 K. The first two multiply to the thermal pressure coefficient, by which the pressure rises at fixed volume: 2.46 MPa/K.", "The lowest third of the modes, at 118 cm⁻¹ on average and with 57% of their kinetic energy on Mn, have a Grüneisen parameter of 1.74, and add 8.0 × 10⁻⁶/K to the mean coefficient. For the middle third (188 cm⁻¹, 67% on S) those are 1.51 and 6.7, and for the highest (292 cm⁻¹, 90% on S) 0.34 and 1.4.", "Zero-point motion changes the static crystal's volume by +0.51%, and warming to 300 K by a further +1.05%. The bulk modulus, 50.2 GPa in the static crystal, rises with that, where a crystal's usually falls. So the 52.8 GPa that it comes to when warm isn't counted as a result, and the coefficients, which are divided by it, are less sure. The heat capacity at 300 K is 22.9 J/(K·mol of atoms) at constant volume, and 23.3 at constant pressure."]}, "run_times": {"this_calculation": ["The learned potential PET-OMat, relaxation (12 atoms): 8 s on 4 vCPUs (Intel Xeon).", "The learned potential PET-OMat, relaxation, and quasi-harmonic phonons in supercells (12-atom unit cell): 66 s on 4 vCPUs (Intel Xeon).", "Together these used 4.9 vCPU-minutes."]}}